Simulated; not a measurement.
{"formula": "Pd2AuF8", "space_group": "C2/m", "property": "a calculation that gave no result", "of": {"calculation": "a fit to the energies of spin orders", "settings": {"transition": "Néel"}}, "method": {"name": "a fit to the energies of spin orders, for the crystal as relaxed in r²SCAN", "program": "The DFT code for the ground state"}, "notes": ["The remaining notes are on the crystal's structure and ground state.", "r²SCAN can choose the wrong magnetic order, or give one to a crystal that really has none."], "caution": "The crystal's structure or ground state is in some doubt; see the notes after the results.", "structure": {"cell": {"a": 10.446, "b": 6.773, "c": 4.449, "beta": 91.24}, "sites": [["Pd", "4i", 0.3914, 0, 0.7518], ["Au", "2a", 0, 0, 0], ["F", "4i", 0.2101, 0, 0.7598], ["F", "4i", 0.4136, 0, 0.2528], ["F", "8j", 0.1055, 0.2085, 0.252]], "relaxed_in": "r²SCAN", "starting_structure": "a calculated one from the Alexandria database"}, "ground_state": {"method": "r²SCAN", "program": "dft", "energy_above_hull_meV_per_atom": 98, "magnetic_order": "antiferromagnetic"}, "notes_on_the_results": {"notes": ["The calculation in r²SCAN gave no ordering temperature. The couplings were to be fitted to the energies of collinear orders. 14 runs were made, in cells of up to 22 atoms, of which 10 are left out, for moments that changed their sizes or directions. The k-meshes have 60 points. The order's distortion, which is averaged out of the structure, is left out of these runs too. It lowers the calculated order, so the model can understate that order's stability and its ordering temperature. That leaves too few to fix the couplings, so there are no values. Spins that turn over or change size with their order don't follow a Heisenberg model.", "The remaining notes are on the crystal's structure and ground state.", "In its magnetic order, a distortion strains the crystal by up to 0.4% and shifts atoms by up to 0.02 Å, which is averaged out in the structure that is given.", "Without a U, the gap in r²SCAN of a compound with moments on an open d shell can be several times too narrow."]}, "run_times": {"this_calculation": ["r²SCAN single point, 15 runs (22 atoms, spin-polarised): from 10 s to 28 s (both of those: 60 k-points) on 16 vCPUs (AMD EPYC), summing to 4.0 min.", "r²SCAN single point, 3 runs (11 atoms, 120 k-points, spin-polarised): 27 to 58 s each on 4 vCPUs (AMD EPYC), summing to 2.0 min.", "Together these used 72 vCPU-minutes."]}}